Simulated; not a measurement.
{"formula": "CeAuSb", "space_group": "P6_3/mmc", "property": "electric field gradients and quadrupole couplings", "method": {"name": "r²SCAN+rVV10", "program": "dft", "known_error": "In our tests on 74 crystals, none a known magnet or with a U, 83 quadrupole couplings lay typically 10% from the measured ones, but small ones can be far off, and in four salts with nearly degenerate d orbitals Fe's Mössbauer splittings were mostly 1.6 to 3 times too large."}, "notes": ["The gradients are for atoms at rest. Vzz is the tensor's principal value of largest size. A coupling is the size of eQVzz/h, for the isotope's tabulated quadrupole moment Q (Stone, IAEA, INDC(NDS)-0833, 2021). A site's number counts its element's sites in the structure's order. The gradients are calculated with harder PAW data than usual, which can change the gradients at elements other than Au by about a tenth.", "Spin–orbit coupling is left out, which can move the gradients at and beside Ce, Au and Sb. In our tests it moved some heavy elements' by next to nothing, and Bi's in Bi₂Se₃ by over half.", "The remaining notes are on the crystal's structure and ground state.", "r²SCAN leaves the 4f electron of trivalent Ce at the Fermi level, which can make an insulator a metal. A partly filled 4f shell has several states in r²SCAN, and a calculation can end in one that is up to 0.1 eV per atom above the lowest.", "r²SCAN+rVV10 can give a metal moments that are too large, or that the real one lacks, and can choose the wrong order."], "caution": "Some of these results are doubtful; see the notes after them.", "structure": {"cell": {"a": 4.631, "c": 16.825}, "sites": [["Ce", "2a", 0, 0, 0], ["Ce", "2b", 0, 0, 0.25], ["Au", "4f", "1/3", "2/3", 0.1621], ["Sb", "4f", "1/3", "2/3", 0.6109]], "relaxed_in": "r²SCAN+rVV10", "starting_structure": "a measured one from the Crystallography Open Database"}, "values": {"sites": {"Ce1": {"Vzz_1e21_V_per_m2": null}, "Ce2": {"Vzz_1e21_V_per_m2": null}, "Sb": {"Vzz_1e21_V_per_m2": -12.3, "asymmetry": 0.0, "isotope": "121Sb", "quadrupole_coupling_size_MHz": 162, "highest_NQR_line_MHz": 48.6}}}, "ground_state": {"method": "r²SCAN+rVV10", "program": "dft", "energy_above_hull_meV_per_atom": 0, "magnetic_order": "antiferromagnetic", "kind_of_order_is_decided_in_this_method": false}, "notes_on_the_results": {"notes": ["In 10²¹ V/m², Vzz comes out as −0.19 (asymmetry 0.79) at Ce1 and +4.86 (asymmetry 0.04) at Ce2. That isn't given as a value, since the f shell may be partly filled, and this calculation can't be relied on for which of its orbitals are filled.", "By Löwdin's projections, Au's d orbitals hold 9.60 electrons, and dxy + dx²−y² − (dxz + dyz)/2 − dz² is −0.06, with z along the axis of Vzz. These counts move charge from anions to cations, so they compare only between sites with like neighbours, and to about 0.03 electron. A positive imbalance makes Vzz more positive, but uneven p orbitals, which aren't counted, often outweigh it.", "At Sb, a coarser mesh of k-points may change the gradient by up to a quarter, or by 0.04 × 10²¹ V/m² where it is small.", "The gradients are those of the magnetic state, whose order, uneven filling of the orbitals or slight distortion can give a site a gradient or an asymmetry that the structure's symmetry forbids. Where it makes a site's atoms differ, the largest is given. Vzz runs from −12.3 to −11.6 at Sb. An NQR line leaves out the hyperfine field of that order, which would split it.", "The remaining notes are on the crystal's structure and ground state.", "Learned potentials relaxed some other structures of this formula and put them higher, and DFT didn't calculate them, so one may still be lower.", "The magnetic order is undecided, since the lowest states are too close to rank with confidence.", "The ground state's bands, in r²SCAN+rVV10, touch or overlap only slightly, and that functional can close a real gap."]}, "run_times": {"this_property": ["r²SCAN+rVV10 single point with electric field gradients (24 atoms, 324 k-points, spin-polarised, 800 eV cutoff): 37 min on 32 vCPUs (AMD EPYC).", "r²SCAN+rVV10 single point with electric field gradients (24 atoms, 162 k-points, spin-polarised, 800 eV cutoff): 42 min on 16 vCPUs (AMD EPYC).", "r²SCAN+rVV10 single point (24 atoms, 162 k-points, spin-polarised): 16 min on 32 vCPUs (AMD EPYC).", "Together these used 40 vCPU-hours."]}}